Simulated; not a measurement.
{"formula": "KLiInCl5", "space_group": "C2/c", "property": "electric field gradients and quadrupole couplings", "method": {"name": "r²SCAN+rVV10", "program": "dft", "known_error": "In our tests on 74 crystals, 83 quadrupole couplings of various elements lay typically 10% from the measured ones, and within 25% four times in five, though small ones can be far off."}, "notes": ["The gradients are for atoms at rest. Vzz is the tensor's principal value of largest size. A coupling is the size of eQVzz/h, for the isotope's tabulated quadrupole moment Q (Stone, IAEA, INDC(NDS)-0833, 2021). A site's number counts its element's sites in the structure's order.", "Spin–orbit coupling is left out, which can move the gradients at and beside In. In our tests it moved some heavy elements' by next to nothing, and Bi's in Bi₂Se₃ by over half.", "The remaining notes are on the crystal's structure and ground state.", "The gap of a halide in r²SCAN+rVV10 is typically 25 to 35% too narrow, by our tests."], "values": {"sites": {"K": {"Vzz_1e21_V_per_m2": 2.24, "asymmetry": 0.54, "isotope": "39K", "quadrupole_coupling_size_MHz": 3.26, "highest_NQR_line_MHz": 1.71}, "Li": {"Vzz_1e21_V_per_m2": 0.039, "asymmetry": 0.35, "isotope": "7Li", "quadrupole_coupling_size_MHz": 0.038, "highest_NQR_line_MHz": 0.019}, "In": {"Vzz_1e21_V_per_m2": 4.93, "asymmetry": 0.23, "isotope": "115In", "quadrupole_coupling_size_MHz": 92.1, "highest_NQR_line_MHz": 15.3}, "Cl1": {"Vzz_1e21_V_per_m2": 13.3, "asymmetry": 0.64, "Vzz_axis": "along c", "isotope": "35Cl", "quadrupole_coupling_size_MHz": 26.4, "highest_NQR_line_MHz": 14.0}, "Cl2": {"Vzz_1e21_V_per_m2": 12.3, "asymmetry": 0.04, "Vzz_axis": "towards a neighbouring In", "isotope": "35Cl", "quadrupole_coupling_size_MHz": 24.3, "highest_NQR_line_MHz": 12.2}, "Cl3": {"Vzz_1e21_V_per_m2": 12.2, "asymmetry": 0.17, "Vzz_axis": "towards a neighbouring In", "isotope": "35Cl", "quadrupole_coupling_size_MHz": 24.1, "highest_NQR_line_MHz": 12.1}}}, "structure": {"cell": {"a": 8.283, "b": 11.524, "c": 9.377, "beta": 110.86}, "sites": [["K", "4e", 0, 0.3549, 0.25], ["Li", "4e", 0, 0.6889, 0.25], ["In", "4a", 0, 0, 0], ["Cl", "4e", 0, 0.086, 0.25], ["Cl", "8f", 0.1136, 0.1955, 0.6062], ["Cl", "8f", 0.1942, 0.4319, 0.9457]], "relaxed_in": "r²SCAN+rVV10", "starting_structure": "a calculated one from the Alexandria database"}, "ground_state": {"method": "r²SCAN+rVV10", "program": "dft", "energy_above_hull_meV_per_atom": 24, "magnetic_order": "none"}, "notes_on_the_results": {"notes": ["By Löwdin's projections, Cl1's p orbital along the axis of Vzz holds 1.65 electrons, and the two across it 1.91 each on average; Cl2's p orbital along the axis of Vzz holds 1.71 electrons, and the two across it 1.94 each on average; Cl3's p orbital along the axis of Vzz holds 1.72 electrons, and the two across it 1.94 each on average. These counts move charge from anions to cations, so they compare only between sites with like neighbours, and to about 0.03 electron. In our tests such counts followed large changes of a gradient, but not always those of about 10%."]}, "run_times": {"this_property": ["r²SCAN+rVV10 single point with electric field gradients (16 atoms, 100 k-points): 9 s on 16 vCPUs (Intel Xeon).", "r²SCAN+rVV10 single point (16 atoms, 100 k-points): 14 s on 16 vCPUs (Intel Xeon).", "Together these used 6.1 vCPU-minutes."]}}